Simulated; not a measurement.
{"formula": "MnNiGe", "space_group": "P6_3/mmc", "property": "magnetic moments under pressure", "method": {"name": "r²SCAN, from cells of slightly less and more volume with the shape and atoms relaxed, at 0 K", "program": "dft", "known_error": "In our tests of r²SCAN on three strongly magnetic metals, the net moment's fall with pressure was within 12% of the measured one in two of them, but three times too small in YFe₂, and in 29 crystals whose d ln m/d ln V was 1 or more, another meta-GGA found no magnetic order in half, and typically differed by a factor of two in the rest."}, "notes": ["r²SCAN can give V, Cr or Mn moments that are too large, or that the real metal lacks, and may then make it far too soft. In one test, on ten metals in which a third or more of the atoms were of those elements and had at least 1 μB, three bulk moduli were 24 to 43% below the measured ones, and the rest within 18%.", "The remaining notes are on the crystal's structure and ground state.", "A non-collinear magnetic order, of which none was calculated, may be lower.", "r²SCAN can give a metal moments that are too large, or that the real one lacks, and can choose the wrong order.", "r²SCAN's large moments on Mn made several metals' volumes over 5% too large in our tests."], "caution": "The crystal's structure or ground state is in some doubt; see the notes after the results.", "structure": {"cell": {"a": 4.066, "c": 5.476}, "sites": [["Mn", "2a", 0, 0, 0], ["Ni", "2c", "1/3", "2/3", 0.25], ["Ge", "2d", "1/3", "2/3", 0.75]], "relaxed_in": "r²SCAN", "starting_structure": "a calculated one from the Materials Project"}, "values": {"log_moment_slope_with_log_volume": 0.48, "hydrostatic_bulk_modulus_GPa": 133}, "ground_state": {"method": "r²SCAN", "program": "dft", "energy_above_hull_meV_per_atom": 39, "magnetic_order": "antiferromagnetic"}, "notes_on_the_results": {"notes": ["With 2% less and more volume (steps of 0.02 in ln V), and the shape and atoms relaxed, in the same magnetic order, the pressure changes by +2.79 and −2.52 GPa, which is a bulk modulus of 133 GPa. Each 1% of volume changes a by 0.24% and c by 0.53%.", "The integral of the spin density's size, which is 1.43 μB per atom, changes by −0.97% when squeezed and by +0.94% when stretched, so d ln m/d ln V is 0.48.", "The remaining notes are on the crystal's structure and ground state.", "The crystal lies 39 meV per atom above another structure of this formula, one from our own calculations in space group P-62m.", "In its magnetic order, a distortion strains the crystal by up to 0.6% and shifts atoms by up to 0.02 Å, which is averaged out in the structure that is given."]}, "run_times": {"this_property": ["r²SCAN relaxation in a fixed cell, 6 runs (12 atoms, 540 k-points, spin-polarised): from 16 s (1 step) to 30 s (4 steps) on 16 vCPUs (AMD EPYC), summing to 2.2 min."]}}